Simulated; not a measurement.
{"formula": "MoCrIr2", "space_group": "P4/mmm", "property": "optical response and colour of a metal", "method": {"name": "r²SCAN", "program": "dft", "known_error": "In our tests on 21 metals, its reflectance near 633 nm missed the measured one by 4 percentage points in the median, but by 19 to 28 in copper, TiN and AuAl₂, and in an earlier test by 38 in VN."}, "notes": ["The spectrum is that of independent particles, without local fields or spin–orbit coupling. The free electrons' damping isn't calculated, but taken as 0.1 eV. The transitions between bands are smeared by 0.1 eV, and their lifetimes, which would smooth peaks and dips, are left out.", "A reflectance is a flat surface's at normal incidence, and the colour is that of its mirror reflection in daylight. They and ε are means over polarisations. The film is free-standing and has that mean ε, and the sunlight is AM1.5G. The sphere is far smaller than the wavelength, and a value for a range is a mean over photon energy. The dip is the lowest clear local minimum from 390 to 750 nm, and its place is only rough.", "These are the figures of the magnetic order that is given, and can change much with that order. The plasma energy and colour can be far off if the moments are false.", "The lowest plasmon is taken as the first energy at which ε₁ rises through zero with an ε₂ under 2, or under 5 if that zero is sharp. The strongest peak of energy loss can lie far higher. Over 8 eV ε₁ often grazes zero, so the plasmon can be many eV wide, and another zero could have counted. Its energy hasn't been tested against measurement.", "The remaining notes are on the crystal's structure and ground state.", "r²SCAN puts the magnetic metals Cr, Fe and Co too low in energy beside many of their compounds, so one that has been made can seem unstable, most of all where that element is among its competing phases.", "r²SCAN can give a metal moments that are too large, or that the real one lacks, and can choose the wrong order."], "values": {"unscreened_plasma_energy_of_free_electrons_eV": 5.66, "least_unscreened_plasma_energy_over_polarisations_eV": 4.78, "polarisation_of_plasmon_and_onset": "across c", "lowest_plasmon_eV": 12.6, "interband_onset_eV": null, "reflectance_percent": {"450 nm": 59, "550 nm": 63, "633 nm": 64, "650 nm": 64}, "permittivity_at_633_nm": {"ε1": 1.6, "ε2": 37}, "dip_in_reflectance": {"wavelength_nm": 460, "reflectance_percent": 59}, "interband_ε2": {"0.5 eV": 77, "0.75 eV": 58, "1 eV": 44, "1.25 eV": 38, "1.5 eV": 37, "2 eV": 36, "3 eV": 31, "5 eV": 10}, "colour_CIELAB": {"L*": 83, "a*": 0, "b*": 2, "C*": 2}, "sunlight_absorbed_by_an_opaque_piece_percent": 34, "daylight_through_a_10_nm_film_percent": 11, "width_of_hyperbolic_range_eV": 0.0, "absorption_of_a_small_sphere_in_water_um2_per_um3": {"400 to 700 nm": 8.0, "700 to 1350 nm": 3.4}, "mean_interband_ε2_from_800_to_2500_nm": 48}, "structure": {"cell": {"a": 2.748, "c": 7.539}, "sites": [["Mo", "1a", 0, 0, 0], ["Cr", "1b", 0, 0, 0.5], ["Ir", "2h", 0.5, 0.5, 0.2538]], "relaxed_in": "r²SCAN", "starting_structure": "a calculated one from the Alexandria database"}, "ground_state": {"method": "r²SCAN", "program": "dft", "energy_above_hull_meV_per_atom": 28, "magnetic_order": "antiferromagnetic"}, "notes_on_the_results": {"notes": ["The free electrons' plasma energy is 5.66 eV (6.1 across c and 4.8 along c). The plasmon is given for light polarised across c, where the crystal conducts best. That polarisation's ε₁ first rises through zero at 2.54 eV, but with an ε₂ of 27 that is too damped to count as a plasmon. The lowest zero that is sharp, or has little loss, is the plasmon at 12.60 eV.", "For light polarised across c, the ε₂ of the transitions between bands is already over 1 at 0.3 eV, the lowest energy that is looked at, so no onset is given. A clear window, in which it stays under 1 just above the plasmon, is looked for only where the plasmon lies under 5 eV.", "At 633 nm, by axis, ε is −5.6 + 34i across c and 16 + 44i along c. Depending on the polarisation, it reflects 65% across c and 62% along c, a contrast of 3 points.", "The absorption of a small sphere of it in water has no strong, clear peak between 0.5 and 5 eV, but rises to 42 μm² per μm³ by 5 eV. The sphere's plasmon needs ε₁ near −3.5 and a small ε₂.", "From 1.24 eV to 2.25 eV, ε₁ is negative for one polarisation and positive for another, and that is the widest of several such stretches. But to count as hyperbolic it has to be larger in size than ε₂ in both, and no such range is 0.05 eV wide. Within that stretch it comes nearest at 1.92 eV, where ε is −6.0 + 35i across c and 18 + 43i along c."]}, "run_times": {"this_property": ["r²SCAN single point with independent-particle optics (8 atoms, 810 k-points, 405-point k-mesh for the optics, 140 bands, k·p interpolation between the k-points, spin-polarised): 4.3 min on 4 vCPUs (Intel Xeon)."]}}